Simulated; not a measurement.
{"title": "S in place of Si, by its depth in Br-covered Si(001)-2×1", "sort": "surface segregation", "process": "epitaxy on Si from the vapour, or its doping, pretreatment or contamination", "equation": "S (deep) + Si (shallow) → S (shallow) + Si (deep)", "surface": "Br-covered Si(001)-2×1: rows of dimers, eight to a cell. Each dangling bond bears Br.", "series": [{"series": "surface segregation, as the dopant changes (crystal: Si; face: (001)-2×1; cover: Br)", "what_changes": "the dopant", "here": "S"}, {"series": "surface segregation, as the cover changes (dopant: S; crystal: Si; face: (001)-2×1)", "what_changes": "the cover", "here": "Br"}], "method": {"slab": "The slab has 14 atomic layers, and was built at the bulk's r²SCAN+rVV10 lattice constants. Its lowest two layers are held, as is the underside's ending of H. The top's reconstruction and cover were chosen, and weren't tested against others. The dopant was relaxed from the lattice's sites, and from those with four neighbours in the lattice also with one bond stretched. No other form, such as an interstitial, was searched for. For this record DFT relaxed all but the 64 held atoms of the slab's 272 (Si₂₂₃H₃₂SBr₁₆), in a periodic cell of 15.37 by 15.37 Å at 90° (2.36 nm²) that is 32.5 Å high.", "dft": "Plane-wave PAW DFT in our DFT code, with a cutoff of 510 eV (around which the plane waves fade out), the single k-point (0.25, 0.25), Gaussian smearing of 0.02 eV and a dipole correction. Each gas is one molecule in a box, at the same cutoff. Structures were converged on r²SCAN+rVV10's own forces, to 0.03 eV/Å unless a doubt says otherwise, by our optimiser, in which a learned potential only chooses the next point. Each energy is then a single point with a search for lower electronic states, magnetic ones included. The values in HSE06-D3(BJ), rev-vdW-DF2 and RPBE are such single points on r²SCAN+rVV10's structures, and not those methods' own minima or saddles. RPBE has no dispersion term, so can put a state that dispersion binds, as it does a large adsorbed molecule, far too high.", "search": "Each slab was relaxed by DFT from the built lattice, with no search for rebuilt forms, so a lower form may exist."}, "known_errors": ["This sort of step missed our check against measurements. Against 6 measured segregation enthalpies on Si(001) and Ge(001), r²SCAN+rVV10 was off by 0.29 eV on average (53% of their mean size), and too low in 4. On the same structures the error was 0.30 eV (53%) in HSE06-D3(BJ), 0.26 eV (47%) in rev-vdW-DF2, 0.28 eV (51%) in RPBE. Of 9 differences over 0.3 eV between those cases, r²SCAN+rVV10 had the right sign in 8, and was off by 0.39 eV (72%) on average. The references are all one laboratory's, from growth that may not have reached equilibrium, and no compound was checked.", "On our structures, mostly of non-metals, VASP's single points repeated 133 of r²SCAN+rVV10's barriers to 0.008 eV on average (1% of their mean size), and 159 reaction energies to 0.012 eV (1%). A finer k-mesh moved such values by under 0.01 eV on average (under 1%), and by 0.17 eV at most.", "Segregation energies can depend more on the k-mesh than that average, where the dopant gives a carrier. A dopant can also give its carrier to the surface's own states, and its energy then needn't have levelled off by the deep reference's layer.", "Energies are electronic ones, extrapolated to no smearing, with no zero-point, thermal or entropy terms and no spin–orbit coupling. They hold for this slab and coverage, and the slab's size wasn't varied for this case."], "doubts": ["Some of these results are doubtful; see the notes after them."], "values": [{"quantity": "segregation energy to the top atomic layer, with further reactions", "definition": "The neutral slab's energy with the S atom there, less that with it in the ninth atomic layer, so it's negative where the shallower site is favoured. There is one S atom to 236 Å² of the face, so neither state is the dilute bulk's. In a covered site the S atom starts bonded to that site's Br. It isn't that of the equation as written, since other bonds have changed too (in the state “S in the top atomic layer”, S11–Br271 parted).", "eV": {"r²SCAN+rVV10": 0.0, "HSE06-D3(BJ)": -0.03, "rev-vdW-DF2": 0.02, "RPBE": -0.12}, "agreement": "The slab's 3 methods with dispersion lie on both sides of zero, and span 0.05 eV."}, {"quantity": "segregation energy to the second atomic layer", "definition": "The neutral slab's energy with the S atom there, less that with it in the ninth atomic layer, so it's negative where the shallower site is favoured. There is one S atom to 236 Å² of the face, so neither state is the dilute bulk's. In a covered site the S atom starts bonded to that site's Br.", "eV": {"r²SCAN+rVV10": -0.26, "HSE06-D3(BJ)": -0.4, "rev-vdW-DF2": -0.18, "RPBE": -0.19}, "agreement": "The slab's 3 methods with dispersion agree on the sign, and span 0.22 eV, or 85% of r²SCAN+rVV10's value. RPBE, without dispersion, has the same sign as r²SCAN+rVV10."}, {"quantity": "segregation energy to the third atomic layer (between the dimer rows)", "definition": "As for the value before, at this site.", "eV": {"r²SCAN+rVV10": 0.14, "HSE06-D3(BJ)": 0.05, "rev-vdW-DF2": 0.13, "RPBE": 0.12}, "agreement": "The slab's 3 methods with dispersion agree on the sign, and span 0.09 eV, or 64% of r²SCAN+rVV10's value. RPBE, without dispersion, has the same sign as r²SCAN+rVV10."}, {"quantity": "segregation energy to the third atomic layer (under a dimer row)", "definition": "As for the value before, at this site.", "eV": {"r²SCAN+rVV10": -0.3, "HSE06-D3(BJ)": -0.42, "rev-vdW-DF2": -0.25, "RPBE": -0.16}, "agreement": "The slab's 3 methods with dispersion agree on the sign, and span 0.17 eV, or 57% of r²SCAN+rVV10's value. RPBE, without dispersion, has the same sign as r²SCAN+rVV10."}, {"quantity": "segregation energy to the fourth atomic layer (between the dimer rows)", "definition": "As for the value before, at this site.", "eV": {"r²SCAN+rVV10": 0.04, "HSE06-D3(BJ)": 0.08, "rev-vdW-DF2": 0.02, "RPBE": 0.0}, "agreement": "The slab's 3 methods with dispersion agree on the sign, and span 0.06 eV."}, {"quantity": "segregation energy to the fourth atomic layer (under a dimer row)", "definition": "As for the value before, at this site.", "eV": {"r²SCAN+rVV10": -0.11, "HSE06-D3(BJ)": -0.14, "rev-vdW-DF2": -0.1, "RPBE": -0.1}, "agreement": "The slab's 3 methods with dispersion agree on the sign, and span 0.04 eV, or 36% of r²SCAN+rVV10's value. RPBE, without dispersion, has the same sign as r²SCAN+rVV10."}, {"quantity": "segregation energy to the sixth atomic layer", "definition": "As for the value before, at this site.", "eV": {"r²SCAN+rVV10": -0.01, "HSE06-D3(BJ)": -0.02, "rev-vdW-DF2": 0.0, "RPBE": 0.0}, "agreement": "The slab's 3 methods with dispersion span 0.02 eV."}, {"quantity": "segregation energy to the top atomic layer, with that site's Br gone to the gas as ½ Br₂", "definition": "The energy of the slab with a bare S atom in its top layer and of half a Br₂ molecule, less that of the wholly covered slab with the S atom in the ninth atomic layer.", "eV": {"r²SCAN+rVV10": -0.03, "HSE06-D3(BJ)": -0.11, "rev-vdW-DF2": 0.03, "RPBE": -0.5}, "agreement": "The slab's 3 methods with dispersion lie on both sides of zero, and span 0.14 eV."}], "notes": ["HSE06-D3(BJ)'s values are less sure, since the program warned of the state “S in the second atomic layer”, the state “S in the third atomic layer (between the dimer rows)” and the state “S in the top atomic layer, without that site's Br” (dispersion reference change, gap may close)."], "states": {"about": "All of these are r²SCAN+rVV10's, unless a key names another method. An atom's number is its place in the cell, and a bonded neighbour is any atom within about 1.3 times the sum of the covalent radii, which at a saddle can be a mere contact. Bader's charges are left out where their basins were doubtful, and on a slab with covalent bonds between like atoms, where their signs can mislead. Löwdin's are on another scale, and are too positive by the electrons that their orbitals miss, as their mean shows. Atoms' moments are Hirshfeld's. A slab's gap and edges are those of the whole thin slab at its k-points, surface states and underside included, so they aren't the material's own. Those points omit Γ, so they can overstate even the slab's gap, and serve only to compare states. Where a molecule has no bound empty level, its LUMO is a state of its box. The dipole is the whole cell's, and is positive where its positive end is on top.", "each": [{"state": "S in the top atomic layer", "formula": "Si₂₂₃H₃₂SBr₁₆", "forms_relaxed_by_dft": 1, "bonded_neighbours_Å": {"S11": "Si23 2.30, Si27 2.30, Si12 2.38"}, "loewdin_charges_e": {"S11": 0.01, "mean of all atoms": 0.04}, "gap_eV": {"r²SCAN+rVV10": 0.39, "HSE06-D3(BJ)": 0.63}, "band_edges_from_the_vacuum_eV": {"r²SCAN+rVV10": {"highest_filled": -5.38, "lowest_empty": -4.99}, "HSE06-D3(BJ)": {"highest_filled": -5.56, "lowest_empty": -4.93}}, "dipole_e_Å": -1.48, "positions_Å": "S11 8.32 7.69 24.46; Si12 10.71 7.69 24.40; Si23 7.83 5.81 23.23; Si27 7.84 9.56 23.21"}, {"state": "S in the second atomic layer", "formula": "Si₂₂₃H₃₂SBr₁₆", "forms_relaxed_by_dft": 2, "bonded_neighbours_Å": {"S23": "Si39 2.27, Si11 2.36, Si7 2.36"}, "loewdin_charges_e": {"S23": -0.09, "mean of all atoms": 0.04}, "moments_muB": {"cell": 0.0, "Si38": 0.25}, "gap_eV": {"r²SCAN+rVV10": 0.25, "HSE06-D3(BJ)": 0.41}, "band_edges_from_the_vacuum_eV": {"r²SCAN+rVV10": {"highest_filled": -4.7, "lowest_empty": -4.45}, "HSE06-D3(BJ)": {"highest_filled": -4.74, "lowest_empty": -4.33}}, "dipole_e_Å": -0.75, "positions_Å": "Si7 8.62 3.75 24.50; Si11 8.62 7.78 24.50; S23 8.02 5.76 23.42; Si39 9.69 5.76 21.89"}, {"state": "S in the third atomic layer (between the dimer rows)", "formula": "Si₂₂₃H₃₂SBr₁₆", "forms_relaxed_by_dft": 2, "bonded_neighbours_Å": {"S38": "Si22 2.31, Si58 2.34, Si54 2.34"}, "loewdin_charges_e": {"S38": -0.07, "mean of all atoms": 0.04}, "gap_eV": {"r²SCAN+rVV10": 0.43, "HSE06-D3(BJ)": 0.63}, "band_edges_from_the_vacuum_eV": {"r²SCAN+rVV10": {"highest_filled": -5.02, "lowest_empty": -4.6}, "HSE06-D3(BJ)": {"highest_filled": -5.13, "lowest_empty": -4.5}}, "dipole_e_Å": -0.95, "positions_Å": "Si22 3.70 5.77 23.11; S38 5.60 5.77 21.79; Si54 5.71 3.79 20.54; Si58 5.70 7.74 20.53"}, {"state": "S in the third atomic layer (under a dimer row)", "formula": "Si₂₂₃H₃₂SBr₁₆", "forms_relaxed_by_dft": 2, "bonded_neighbours_Å": {"S39": "Si24 2.27, Si59 2.29, Si55 2.30"}, "loewdin_charges_e": {"S39": -0.11, "mean of all atoms": 0.04}, "gap_eV": {"r²SCAN+rVV10": 0.64, "HSE06-D3(BJ)": 0.89}, "band_edges_from_the_vacuum_eV": {"r²SCAN+rVV10": {"highest_filled": -5.32, "lowest_empty": -4.67}, "HSE06-D3(BJ)": {"highest_filled": -5.46, "lowest_empty": -4.57}}, "dipole_e_Å": -1.08, "positions_Å": "Si24 11.36 5.77 23.15; S39 9.64 5.77 21.66; Si55 9.64 3.84 20.41; Si59 9.64 7.69 20.41"}, {"state": "S in the fourth atomic layer (between the dimer rows)", "formula": "Si₂₂₃H₃₂SBr₁₆", "forms_relaxed_by_dft": 2, "bonded_neighbours_Å": {"S58": "Si74 2.46, Si75 2.47, Si42 2.50, Si38 2.51"}, "loewdin_charges_e": {"S58": -0.12, "mean of all atoms": 0.04}, "gap_eV": {"r²SCAN+rVV10": 0.38, "HSE06-D3(BJ)": 0.54}, "band_edges_from_the_vacuum_eV": {"r²SCAN+rVV10": {"highest_filled": -4.88, "lowest_empty": -4.5}, "HSE06-D3(BJ)": {"highest_filled": -4.92, "lowest_empty": -4.38}}, "dipole_e_Å": -0.82, "positions_Å": "Si38 5.76 5.68 22.14; Si42 5.76 9.69 22.12; S58 5.76 7.69 20.63; Si74 3.82 7.69 19.11; Si75 7.71 7.69 19.11"}, {"state": "S in the fourth atomic layer (under a dimer row)", "formula": "Si₂₂₃H₃₂SBr₁₆", "forms_relaxed_by_dft": 2, "bonded_neighbours_Å": {"S59": "Si76 2.43, Si75 2.43, Si43 2.43, Si39 2.44"}, "loewdin_charges_e": {"S59": -0.09, "mean of all atoms": 0.04}, "gap_eV": {"r²SCAN+rVV10": 0.33, "HSE06-D3(BJ)": 0.46}, "band_edges_from_the_vacuum_eV": {"r²SCAN+rVV10": {"highest_filled": -4.85, "lowest_empty": -4.53}, "HSE06-D3(BJ)": {"highest_filled": -4.87, "lowest_empty": -4.41}}, "dipole_e_Å": -0.86, "positions_Å": "Si39 9.61 5.66 21.82; Si43 9.61 9.71 21.82; S59 9.61 7.69 20.46; Si75 7.57 7.69 19.16; Si76 11.65 7.69 19.16"}, {"state": "S in the sixth atomic layer", "formula": "Si₂₂₃H₃₂SBr₁₆", "forms_relaxed_by_dft": 2, "bonded_neighbours_Å": {"S87": "Si102 2.38, Si71 2.42, Si75 2.42, Si103 2.63"}, "loewdin_charges_e": {"S87": -0.11, "mean of all atoms": 0.04}, "gap_eV": {"r²SCAN+rVV10": 0.32, "HSE06-D3(BJ)": 0.48}, "band_edges_from_the_vacuum_eV": {"r²SCAN+rVV10": {"highest_filled": -4.83, "lowest_empty": -4.52}, "HSE06-D3(BJ)": {"highest_filled": -4.86, "lowest_empty": -4.39}}, "dipole_e_Å": -0.83, "positions_Å": "Si71 7.59 3.78 19.25; Si75 7.59 7.75 19.26; S87 7.60 5.77 17.87; Si102 5.69 5.77 16.45; Si103 9.76 5.76 16.38"}, {"state": "S in the ninth atomic layer", "formula": "Si₂₂₃H₃₂SBr₁₆", "forms_relaxed_by_dft": 2, "bonded_neighbours_Å": {"S139": "Si122 2.42, Si155 2.44, Si151 2.44, Si123 2.54"}, "loewdin_charges_e": {"S139": -0.11, "mean of all atoms": 0.04}, "gap_eV": {"r²SCAN+rVV10": 0.34, "HSE06-D3(BJ)": 0.49}, "band_edges_from_the_vacuum_eV": {"r²SCAN+rVV10": {"highest_filled": -4.88, "lowest_empty": -4.54}, "HSE06-D3(BJ)": {"highest_filled": -4.9, "lowest_empty": -4.41}}, "dipole_e_Å": -0.93, "positions_Å": "Si122 5.70 7.69 15.13; Si123 9.74 7.68 15.24; S139 7.69 7.69 13.75; Si151 7.68 5.69 12.34; Si155 7.68 9.69 12.34"}, {"state": "S in the top atomic layer, without that site's Br", "formula": "Si₂₂₃H₃₂SBr₁₅", "forms_relaxed_by_dft": 1, "bonded_neighbours_Å": {"S11": "Si12 2.31, Si23 2.32, Si27 2.33"}, "loewdin_charges_e": {"S11": -0.13, "mean of all atoms": 0.04}, "moments_muB": {"cell": 1.0}, "gap_eV": {"r²SCAN+rVV10": 0.13, "HSE06-D3(BJ)": 0.26}, "band_edges_from_the_vacuum_eV": {"r²SCAN+rVV10": {"highest_filled": -4.62, "lowest_empty": -4.49}, "HSE06-D3(BJ)": {"highest_filled": -4.63, "lowest_empty": -4.37}}, "dipole_e_Å": -0.77, "positions_Å": "S11 8.38 7.68 24.33; Si12 10.69 7.68 24.37; Si23 7.85 5.74 23.18; Si27 7.84 9.63 23.18"}, {"state": "Br₂ in the gas", "formula": "Br₂", "bonded_neighbours_Å": {"Br1": "Br2 2.29"}, "loewdin_charges_e": {"Br1": 0.03, "mean of all atoms": 0.03}, "homo_lumo_gap_eV": {"r²SCAN+rVV10": 2.65, "HSE06-D3(BJ)": 3.71}}]}, "notes_on_the_results": {"doubts": ["As DFT relaxed the state “S in the top atomic layer”, S11–Br271 parted, so that Br came loose.", "The slab is bonded otherwise in the state “S in the top atomic layer” than in “S in the ninth atomic layer” (S11–Br271 parted), so the energy between them includes that rebuilding.", "The slab is bonded otherwise in the state “S in the third atomic layer (under a dimer row)” than in “S in the ninth atomic layer” (Si23–S39 parted), so the energy between them includes that rebuilding.", "In the state “S in the second atomic layer”, S23–Si38 has opened to 2.84 Å, so the dopant doesn't have all of that site's bonds."]}, "run_times": ["r²SCAN+rVV10 relaxation in our DFT code, with the learned potential PET-MAD choosing the steps, 17 runs (272 atoms): 132 to 1,798 s each on 16 vCPUs (AMD EPYC, Intel Xeon).", "r²SCAN+rVV10 single point in our DFT code, with a search for lower electronic states, 16 runs (271 to 272 atoms): 249 to 2,126 s each on 16 vCPUs (AMD EPYC, Intel Xeon).", "a run of our DFT code that needed more memory, 3 runs (271 to 272 atoms): 243 to 1,591 s each on 16 vCPUs (Intel Xeon).", "r²SCAN+rVV10 single point in our DFT code, with a search for lower electronic states, 2 runs (272 atoms): 283 to 552 s each on 32 vCPUs (AMD EPYC).", "r²SCAN+rVV10 relaxation in our DFT code, with the learned potential PET-MAD choosing the steps (271 atoms): 417 s on 32 vCPUs (AMD EPYC).", "r²SCAN+rVV10 relaxation of a molecule in our DFT code, with the learned potential PET-MAD choosing the steps (2 atoms): 43 s on 8 vCPUs (Intel Xeon).", "r²SCAN+rVV10 single point of a molecule in our DFT code, with a search for lower electronic states (2 atoms): 18 s on 8 vCPUs (AMD EPYC).", "rev-vdW-DF2 single point in our DFT code, with a search for lower electronic states, 9 runs (271 to 272 atoms): 178 to 701 s each on 16 vCPUs (AMD EPYC, AMD EPYC 9755, Intel Xeon, Intel Xeon 6975P-C).", "RPBE single point in our DFT code, with a search for lower electronic states, 9 runs (271 to 272 atoms): 225 to 549 s each on 16 vCPUs (AMD EPYC, AMD EPYC 9755, Intel Xeon).", "HSE06-D3(BJ) single point in our DFT code, with a search for lower electronic states, 9 runs (271 to 272 atoms): 39 to 77 s each on one H100.", "rev-vdW-DF2 single point of a molecule in our DFT code, with a search for lower electronic states (2 atoms): 70 s on 8 vCPUs (Intel Xeon).", "RPBE single point of a molecule in our DFT code, with a search for lower electronic states (2 atoms): 7 s on 8 vCPUs (AMD EPYC).", "HSE06-D3(BJ) single point of a molecule in our DFT code, with a search for lower electronic states (2 atoms): 77 s on 8 vCPUs (Intel Xeon).", "ωB97M-V single point of a molecule in our DFT code, with a search for lower electronic states (2 atoms): 26 s on 8 vCPUs (AMD EPYC)."]}